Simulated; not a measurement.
{"formula": "NiPd6Al2", "space_group": "Fmmm", "property": "magnetic ground state among collinear orders", "method": {"name": "r²SCAN", "program": "dft", "known_error": "On metals of V to Ni other than oxides and halides in our tests, it told rightly whether a magnet has a net moment or is an antiferromagnet in 82 of 96, made strong magnets' net moments 14% too large on average, and gave moments to 13 of 22 that have no magnetic order. Its competing phases and elements may have used any of our builds. Put on one zero, their energies agreed within 0.13 meV per atom in nine of ten, but about one magnetic run in fifty ended in another state."}, "notes": ["The moments are spins alone, and a site's is that within a sphere whose radius is about 0.4 of its atom's shortest bond.", "A label such as Pd1 counts that element's sites, in the structure's order.", "Plain r²SCAN's moments in the antiferromagnetic metals that we tested were about right where the measured ones are large, but 1 to 2 μB too high where those are about 2 μB or less. Plain r²SCAN also gives moments, small or large, to many metals that have no magnetic order."], "caution": "Some of these results are doubtful; see the notes after them.", "structure": {"cell": {"a": 4.029, "b": 10.324, "c": 12.167}, "sites": [["Ni", "4a", 0, 0, 0], ["Pd", "8h", 0, 0.3426, 0], ["Pd", "16m", 0, 0.1509, 0.169], ["Al", "8i", 0, 0, 0.3416]], "relaxed_in": "r²SCAN", "starting_structure": "a calculated one from the Alexandria database"}, "values": {"magnetic_order": "antiferromagnetic", "kind_of_order_is_decided_in_this_method": true, "net_moment_μB_per_formula_unit": 0.0, "site_moments_μB": {"Ni": [0.83, -0.83], "Pd1": [0.06, -0.06]}, "list_of_orders": [{"order": "the ground state's order (spins opposed in none of the Ni–Ni pairs at 4.05 Å, all at 5.51 Å and none at 6.43 Å)", "energy_meV_per_magnetic_atom": -22}, {"order": "spins opposed in none of the Ni–Ni pairs at 4.05 Å, all at 5.51 Å and all at 6.43 Å", "energy_meV_per_magnetic_atom": -10.5}, {"order": "parallel spins", "energy_meV_per_magnetic_atom": 0}, {"order": "spins opposed in none of the Ni–Ni pairs at 4.05 Å, none at 5.51 Å and all at 6.43 Å", "energy_meV_per_magnetic_atom": 0.3}, {"order": "spins opposed in all of the Ni–Ni pairs at 4.05 Å, half at 5.51 Å and half at 6.43 Å", "energy_meV_per_magnetic_atom": 1.4}]}, "ground_state": {"method": "r²SCAN", "program": "dft", "energy_above_hull_meV_per_atom": 10}, "notes_on_the_results": {"notes": ["By their coarse meshes of k-points, the list's energies can be several meV off.", "Spins are parallel out to 4.03 Å, and opposed in all of the Ni–Ni pairs at 5.54 Å and in none at 6.41 Å. The spins form alternating (010) layers, 5.2 Å apart.", "This is the lowest state found from six collinear starts. The list's distances and energies, per Ni, are from rougher runs with fewer k-points, on the structure relaxed from parallel spins. With the two compared states relaxed and with the full k-points, this state lies 21 meV per Ni below parallel spins. The list leaves out the state without moments, which lies at +59."]}}